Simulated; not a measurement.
{"formula": "La2O2(SO4)", "space_group": "C2/c", "property": "relaxed structure and ground state", "method": {"name": "PBEsol", "program": "dft", "in_general": "The crystal is relaxed with density functional theory in a plane-wave PAW code, using PBEsol, a GGA functional, with spin. DFT starts from a learned potential's guess (PET-MAD or PET-OMat) where that lies near the starting structure, and from the starting structure too where the guess goes far. A few collinear magnetic orders are tried wherever a moment survives, and the relaxation keeps the starting symmetry unless such an order lowers it. All this is at 0 K, for perfectly ordered crystals, without zero-point energy, spin–orbit coupling, a Hubbard U or long-range dispersion forces."}, "values": {"volume_Å3_per_atom": 13.48, "density_g_per_cm3": 5.56, "formation_energy_eV_per_atom": -2.806, "band_gap_eV": 4.75, "least_direct_gap_eV": 4.94, "magnetic_order": "none"}, "structure": {"cell": {"a": 14.319, "b": 4.257, "c": 8.323, "beta": 107.01}, "sites": [["La", "8f", 0.1674, 0.0058, 0.0837], ["S", "4e", 0, 0.4428, 0.25], ["O", "8f", 0.001, 0.2369, 0.396], ["O", "8f", 0.0899, 0.3629, 0.7936], ["O", "8f", 0.2473, 0.4871, 0.6236]], "relaxed_in": "PBEsol", "starting_structure": "a calculated one from the Materials Project", "before_relaxation": {"space_group": "C2/c", "cell": {"a": 14.371, "b": 4.28, "c": 8.373, "beta": 107.07}, "sites": [["La", "8f", 0.1673, 0.0059, 0.0836], ["S", "4e", 0, 0.442, 0.25], ["O", "8f", 0.0009, 0.2387, 0.3939], ["O", "8f", 0.0887, 0.3661, 0.7932], ["O", "8f", 0.2473, 0.4868, 0.6236]]}}, "notes_on_the_results": {"notes": ["Relaxed La₂O₂(SO₄): space group C2/c, 18 atoms in the primitive cell, 13.48 Å³ per atom, 5.56 g/cm³", "Neighbours: La has 8 O at 2.37 to 2.81 Å [1 more O at 3.37 Å]. S has 4 O (2 at 1.48 and 2 at 1.50 Å). O1 has 1 S at 1.50 Å and 2 La at 2.65 Å. O2 has 1 S at 1.48 Å and 2 La at 2.79 and 2.81 Å. O3 has 4 La (1 at 2.37, 2 at 2.39 and 1 at 2.42 Å). The shortest La–La distance is 3.71 Å.", "Formation energy: −2.806 eV per atom, from double hcp La (space group P6_3/mmc), orthorhombic S₈ (space group Fddd) and O₂ molecules.", "Magnetism: no moments survive from a start with parallel spins.", "Band gap (PBEsol): 4.75 eV, indirect, from a point near k = (0.55, 0.3, −0.4) to Γ. The least direct gap is 4.94 eV, at Γ. Here k is in the reciprocal axes of the conventional cell."]}, "run_times": {"this_calculation": ["PBEsol single point, 2 runs (18 atoms): 8 s (36 k-points, spin-polarised) and 15 s (200 k-points) on 4 vCPUs (AMD EPYC).", "PBEsol relaxation (18 atoms, 36 k-points, 6 steps): 20 s on 4 vCPUs (Intel Xeon).", "PBEsol single point with band energies (18 atoms, 36 k-points, bands at 99 k-points): 7 s on 16 vCPUs (AMD EPYC).", "PBEsol single point with band energies, 2 runs (18 atoms, 36 k-points): 8 s (bands at 20 k-points) and 26 s (bands at 15 k-points) on 4 vCPUs.", "Together these used 7.0 vCPU-minutes."]}}